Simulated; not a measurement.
{"fragment": "H2O", "formula": "H2O", "face": "NiSi(111)", "about": "Part of a network of reactions for the thermal atomic layer deposition of NiSi on itself. The slab was cut from the crystal at rev-vdW-DF2's lattice (a = 5.156, b = 3.364, c = 5.600 Å), and is 8.2 Å thick, with its lowest 57% of atoms held and Ni and Si outermost. In rev-vdW-DF2 it had the lowest surface energy, by only 1 to 3%, of 39 endings of 9 low-index faces that aren't polar, each in its smallest cell, at chemical potentials midway between those of the film's equilibria with its two neighbouring solids. In rev-vdW-DF2's tests of this slab with Cl, CO and an adatom, a finer k-mesh than the energies' moved an energy of adsorption by up to 0.01 eV (0.8%), a wider cell (where the site was the same) by 0.009 eV (0.7%), and more held layers by 0.03 eV (2.3%), where the percentages are of those energies' mean size.", "method": "Plane-wave PAW DFT. rev-vdW-DF2 made the structures and vibrations, from starts that learned potentials proposed, and r²SCAN+rVV10, optB88-vdW and RPBE are single points on those structures. optB88-vdW is close kin to rev-vdW-DF2, so their agreement shows little, and RPBE has no dispersion, so it binds large fragments too weakly. A star marks what is adsorbed. Each fragment is alone in its cell on a clean face, where a film that grows is crowded and rough. Energies are electronic, with no zero-point energy unless they say so. The slab is Ni42Si48, with its lowest 51 atoms held, in a cell of 1.16 nm² by 22.5 Å, with a dipole correction. Its k-mesh is 2×2 shifted for structures and 3×3 shifted for energies, which are extrapolated from a Gaussian smearing of 0.2 eV. Each energy had a search for lower electronic states. rev-vdW-DF2's also tested for a magnet, and the other methods have spin only where it found one. Free molecules and solids were relaxed in rev-vdW-DF2 too, in cells and meshes of their own, and each method has one cutoff for them and the slab. Atoms count as bonded within 1.22 times the sum of their covalent radii plus 0.1 Å, and hollows of different stacking aren't told apart. Wavenumbers are with the slab held still, so by the reduced mass the stretch of a bond to one of its atoms is too low, by up to about half where that atom is much the lighter.", "search": "The learned potential PET-MAD relaxed 32 starts, which were made by docking it at random sites. It then tried 16 changes to the lowest. Another learned potential relaxed 96 more starts. DFT relaxed 2 of the proposed structures.", "known_errors": ["Against 9 binding energies of H, O and small molecules on Ru, Rh and Ir, derived from measurements, the mean absolute error was 0.33 eV (29% of the mean size) in rev-vdW-DF2, 0.49 (43%) in r²SCAN+rVV10, 0.33 (29%) in optB88-vdW and 0.29 (25%) in RPBE. In rev-vdW-DF2, all of them were too strong. RPBE's error is mostly that of NH₃ and two alkanes, which it binds too weakly or not at all. In rev-vdW-DF2, 7 differences between them of over 0.2 eV (0.61 on average) were 25% off, and 100% had the right sign. So rev-vdW-DF2 missed our pass mark (0.2 eV and 25%, with differences under 50% off and 85% right in sign). Trends between faces are barely tested. No measured case had a halogen, a precursor or a large ligand, or was on Mo or a compound.", "A random 75 early fragments were searched again, about three times as hard and from another seed. In rev-vdW-DF2 that found a state over 0.1 eV lower (3% of a mean formation energy) in 6 of them, by at most 0.8 eV. The larger ones among them had had about 50 to 65 starts on PET-MAD, where later ones have 112."], "adsorption_energy_eV": {"reaction": "H2O(g) → H2O*", "rev-vdW-DF2": -0.6, "r²SCAN+rVV10": -0.78, "optB88-vdW": -0.56, "RPBE": -0.21, "range": "0.57 eV, 106% of their mean size (0.22 eV without RPBE)", "signs": "agree"}, "desorption": {"about": "Whole, by detailed balance with an ideal gas, assuming that every collision sticks with no barrier, on 15 sites a nm². It may react sooner. The adsorbate's atoms vibrate harmonically on a rigid slab, with imaginary modes and those under 50 cm⁻¹ raised to that, which understates the entropy of what is loosely bound.", "°C": [200, 300, 400], "rev-vdW-DF2_zero_point_change_on_adsorbing_eV": 0.08, "free_energy_of_adsorption_at_10_Pa_eV": {"rev-vdW-DF2": [0.52, 0.74, 0.96], "r²SCAN+rVV10": [0.33, 0.55, 0.77], "optB88-vdW": [0.56, 0.78, 0.99]}, "log10_rate_constant_per_s": {"rev-vdW-DF2": [9.8, 10.8, 11.4], "r²SCAN+rVV10": [7.8, 9.1, 10.0], "optB88-vdW": [10.2, 11.1, 11.6], "range": [2.4, 2.0, 1.6]}, "unbound_at_this_structure_or_too_weakly_bound_for_a_rate_in": ["RPBE"]}, "in_rev-vdW-DF2": {"bonded": "O to 1 Si", "bonds_to_the_slab_Å": {"O1–Si(s)": [1.99]}, "own_bonds_Å": {"O1–H2": 0.99, "O1–H3": 0.99}, "bader_charge_e": -0.06, "bader_charges_e": {"O1": -1.23, "H2": 0.59, "H3": 0.59}, "work_function_eV": {"clean": 4.92, "with_it": 4.43}, "largest_move_of_a_slab_atom_Å": 0.12, "wavenumbers_cm-1": "94 127 174 251 638 706 1514 3367 3466", "poses_and_their_eV_above_it_on_the_structures_mesh": [["O to 1 Si", 0.0], ["O to 1 Si", 0.09]], "structure_Å": "O1 0.00 0.00 1.69; H2 -0.81 0.55 1.57; H3 -0.31 -0.90 1.97; Si(s) 0.80 -0.20 -0.12"}, "run_times": ["a search for a fragment's poses with the learned potential PET-MAD (93 atoms): 289 s on 16 vCPUs (AMD EPYC).", "relaxations with a learned potential, and not DFT (93 atoms): 8 s on one shared H100.", "rev-vdW-DF2 relaxation of a slab, 3 runs (90 to 93 atoms): 40 to 166 s each on 16 vCPUs (AMD EPYC).", "rev-vdW-DF2 single point on a slab, with a search for lower electronic states, 3 runs (90 to 93 atoms): 17 to 337 s each on 16 vCPUs (AMD EPYC).", "r²SCAN+rVV10 single point on a slab, with a search for lower electronic states, 2 runs (90 to 93 atoms): 106 to 210 s each on 16 vCPUs (AMD EPYC).", "optB88-vdW single point on a slab, with a search for lower electronic states, 2 runs (90 to 93 atoms): 37 to 55 s each on 16 vCPUs (AMD EPYC).", "RPBE single point on a slab, with a search for lower electronic states, 2 runs (90 to 93 atoms): 27 to 56 s each on 16 vCPUs (AMD EPYC).", "rev-vdW-DF2 force constants of an adsorbate by finite differences in the DFT code (93 atoms): 323 s on 16 vCPUs (AMD EPYC)."]}